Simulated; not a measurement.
{"formula": "SrYAl3O7", "space_group": "Cmm2", "property": "band gap", "method": {"name": "HSE06, without phonons or spin–orbit coupling, but for the values that name the coupling", "program": "dft"}, "notes": ["Coordinates of k are in the reciprocal axes of the conventional cell."], "values": {"band_gap_eV": 5.96, "gap_type": "indirect", "valence_top_at": "zone-boundary point k = (0, 0, 0.5)", "conduction_bottom_at": "Γ", "least_direct_gap_eV": 6.18, "least_direct_gap_at": "Γ", "band_gap_with_spin_orbit_eV": 5.96}, "structure": {"cell": {"a": 10.906, "b": 11.109, "c": 5.118}, "sites": [["Sr", "4e", 0, 0.1611, 0], ["Y", "4d", 0.3405, 0, 0.0268], ["Al", "4c", 0.25, 0.25, 0.4998], ["Al", "4d", 0.1498, 0, 0.47], ["Al", "4e", 0, 0.3601, 0.5496], ["O", "2a", 0, 0, 0.3583], ["O", "2b", 0, 0.5, 0.7127], ["O", "4d", 0.1628, 0, 0.8054], ["O", "4e", 0, 0.3746, 0.2106], ["O", "8f", 0.1257, 0.2897, 0.6952], ["O", "8f", 0.2203, 0.122, 0.3034]], "relaxed_in": "r²SCAN", "starting_structure": "a calculated one from the Materials Project"}, "ground_state": {"method": "r²SCAN", "program": "dft", "energy_above_hull_meV_per_atom": 18, "band_gap_eV": 4.96, "magnetic_order": "none"}, "notes_on_the_results": {"notes": ["Spin–orbit coupling doesn't change the gap in r²SCAN on this structure, and so is taken not to change HSE06's."], "on_the_method": {"known_error": "In our tests on crystals other than halides to which it gave 4 to 6 eV, HSE06 missed 14 measured band gaps by 0.4 eV on average, nearly always too narrow, and 28 edges of absorption by as much, either way."}}, "run_times": {"this_property": ["HSE06 single point with band energies (24 atoms, 16 k-points, bands at 1 k-point): 28 s on 16 vCPUs (AMD EPYC).", "r²SCAN+SOC single point with band energies (24 atoms, 32 k-points, with a search for the band edges over many further k-points): 82 s on 16 vCPUs (AMD EPYC).", "Together these used 29 vCPU-minutes.", "Of these, the runs added for a study of the band edges with spin–orbit coupling (methods run: r²SCAN+SOC) used 22 vCPU-minutes.", "A calculation may also rest on runs that weren't added for it."]}}